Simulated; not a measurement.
{"formula": "ScCl3·6H2O", "space_group": "P2_1/c", "property": "band gap", "method": {"name": "HSE06, without phonons or spin–orbit coupling, but for the values that name the coupling", "program": "dft", "known_error": "In our tests on crystals of molecules or rare-gas atoms, HSE06's gap was 2 to 4.6 eV narrower than our G₀W₀'s and 3.8 narrower than one measured band gap, though 0.3 above one edge of absorption."}, "notes": ["Coordinates of k are in the reciprocal axes of the conventional cell."], "values": {"band_gap_eV": 6.21, "gap_type": "direct", "valence_top_at": "Γ", "conduction_bottom_at": "Γ", "least_direct_gap_eV": 6.21, "band_gap_with_spin_orbit_eV": 6.18}, "structure": {"cell": {"a": 6.517, "b": 6.411, "c": 11.668, "beta": 97.75}, "sites": [["Sc", "2a", 0, 0, 0], ["O", "4e", 0.0882, 0.2188, 0.4245], ["O", "4e", 0.1885, 0.6666, 0.3969], ["O", "4e", 0.2092, 0.4957, 0.1952], ["H", "4e", -0.01, 0.1219, 0.379], ["H", "4e", 0.2226, 0.1494, 0.4438], ["H", "4e", 0.2071, 0.1568, 0.6967], ["H", "4e", 0.2123, 0.6063, 0.3212], ["H", "4e", 0.3091, 0.7504, 0.427], ["H", "4e", 0.3303, 0.5286, 0.1578], ["Cl", "2d", 0.5, 0, 0.5], ["Cl", "4e", 0.2866, 0.016, 0.1587]], "relaxed_in": "r²SCAN+rVV10", "starting_structure": "a measured one from the Crystallography Open Database"}, "ground_state": {"method": "r²SCAN+rVV10", "program": "dft", "energy_above_hull_meV_per_atom": 0, "band_gap_eV": 4.98, "magnetic_order": "none"}, "notes_on_the_results": {"notes": ["The conduction bands are as low at the zone-boundary point k = (0.5, 0.5, −0.5), to within 0.01 eV.", "The gap with spin–orbit coupling is HSE06's, less the 0.03 eV that the coupling takes from the gap in r²SCAN on this structure."]}, "run_times": {"this_property": ["HSE06 single point with band energies (44 atoms, 12 k-points, bands at 7 k-points): 29 s on 16 vCPUs (Intel Xeon).", "r²SCAN single point, 2 runs (44 atoms): 6 s (24 k-points) and 13 s (90 k-points) on 16 vCPUs (Intel Xeon).", "r²SCAN single point with band energies, 2 runs (44 atoms, 24 k-points): 10 s (bands at 27 k-points) and 21 s (bands at 72 k-points) on 16 vCPUs (Intel Xeon).", "r²SCAN+SOC single point with band energies (44 atoms, 24 k-points, with a search for the band edges over many further k-points): 10 s on 16 vCPUs (AMD EPYC).", "Together these used 24 vCPU-minutes.", "Of these, the runs added for a study of the band edges with spin–orbit coupling (methods run: r²SCAN, r²SCAN+SOC) used 16 vCPU-minutes.", "A calculation may also rest on runs that weren't added for it."]}}